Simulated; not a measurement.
{"reaction": "[Sb(OH)₃] + Br⁻ + H⁺ ⇌ [SbBr(OH)₂(H₂O)]", "what": "Exchange of hydroxide, oxide or water for Br⁻, and a proton, to give Sb(III) with 1 × bromide, at a net charge of 0", "ligand": {"name": "bromide", "as_a_neutral_molecule": "HBr", "SMILES_without_its_movable_protons,_and_with_its_donors_numbered": "[Br-:1]"}, "about": "An equilibrium in water at 25 °C and infinite dilution, of the sort that decides what wet etches, cleans and polishes dissolve and keep in solution. A complex here has one central atom, and is given in its lowest form found, with whatever number of bound waters that has. Ions and ligands are crossed to fill series, so many of these species would really precipitate, polymerise or react further, or form too slowly to be seen, and none of that is considered.", "series": ["Exchange of hydroxide, oxide or water for Br⁻, and a proton, to give M(III) with 1 × bromide, at a net charge of 0", "Exchange of hydroxide, oxide or water for L, with a charge of −1, and a proton, to give Sb(III) with 1 × L, at a net charge of 0", "Exchange of hydroxide, oxide or water for Br⁻, and a proton, to give Sb(III) with n × bromide, at a net charge of 0", "Exchange of hydroxide, oxide or water for Br⁻, and a proton, to give Sb(III) with 1 × bromide, at a net charge of q"], "method": {"solvent": "There are two models of the water, both inside a continuum. The fuller one gives each solute 12 explicit outer waters, beyond any that are bound to its centre. The other has no outer waters. The continuum has no hydrogen bonds, and hydrates small or highly charged ions too weakly, so without outer waters a reaction that neutralises charge is often too favourable by many powers of ten.", "structures": "The learned potential OrbMol-v2, with a cheap continuum and corrections from DFT, searched the number of bound waters, the donors, the protons' places, the shape and the conformation. The lowest forms were then relaxed in B3LYP-D4 by PySCF, in C-PCM water with SMD's radii, with def2-SVP on H to F, def2-TZVP on heavier atoms (less the main groups' f functions), and diffuse functions on N, chalcogens and halogens. They were ranked by their free energy in ωB97M-V, the main method, less 8 kJ/mol for each bound water, which is our estimate of its gain from outer waters. The lowest was given outer waters, as were any close second and any likely form with one or two more bound waters, which may last only among outer ones. The lowest of those was then taken, by that method and the potential's vibrations, or by DFT's own where those were in doubt. It's used in every method. The model with no outer waters uses the form from which that cluster was begun, which needn't be its own lowest. Except under its clusters, a species is described below as it is with no outer waters.", "outer_waters": "The learned potential searched about 250 arrangements of the outer waters on that form, and B3LYP-D4 relaxed the whole of the likeliest cluster in which the solute keeps its protons and ligands. Its vibrations are from one-sided differences of DFT's forces, less the potential's estimate of their anharmonic error. A solute X has the chemical potential of X(H₂O)₁₂, less that of (H₂O)₁₂ at a twelfth of the liquid's concentration. One minimum so stands for the liquid's many arrangements. Bound waters may come off as it relaxes, which leaves more than 12 outer ones, and those further ones are subtracted at water's own chemical potential. The solute's conformation isn't searched again among the waters, so it may keep an inner hydrogen bond that they would really open. A free ligand, or an ion with only water's ligands, usually has the mean of two or three independent searches. Any CCSD(T) value with outer waters is ωB97M-V's, plus what CCSD(T) changes in the reaction without them, in which each proton is for this counted as H₃O⁺ less H₂O. There is none if a species has another form among the waters.", "free_energies": "All methods share the terms for nuclear motion: a rigid rotor with B3LYP-D4's unscaled harmonic vibrations, from differences of its forces, with Grimme's free-rotor entropy for modes under about 100 cm⁻¹. Small imaginary wavenumbers, which waters' nearly free turns often give, count as real. The terms include the spin's multiplicity and the symmetry number, which for a complex and its clusters is that of its donors on the nearest ideal polyhedron, halved if it's chiral and its ligand isn't. A linear complex has the whole molecule's, if that is larger. Other forms, conformers and orbital degeneracy aren't counted. Solutes are at 1 mol/L, and water is the pure liquid.", "energies": "Final energies are single points by PySCF, in the def2-TZVPD basis with density fitting, in SMD's continuum of water at 25 °C, with SMD18's radii for Br and I and at least 2 Å for each metal. Elements past Kr have def2's scalar-relativistic core potentials, and there is no other relativity, no spin–orbit coupling and no counterpoise correction. The second continuum is C-PCM, with 1.2 times the van der Waals radii (1.32 Å for H, and at least 2.4 Å for metals) and no surface tensions. The values in a vacuum are on the same structures. There most ions with two or more negative charges don't bind their last electrons, which only the basis holds in. CCSD(T) is a composite estimate of its basis limit in a vacuum, with ωB97M-V's solvation energy added: Hartree–Fock in quadruple zeta, MP2's correlation extrapolated from triple and quadruple zeta (both by PySCF), and Psi4's DLPNO-CCSD(T) less its local MP2 in triple zeta, with its normal cut-offs, but for a tight one on pairs and looser ones on triples. The bases are jun-cc-pV(n+d)Z for H, B to F and Al to Cl, cc-pwCVnZ for the d block, and aug-cc-pwCVnZ less its highest diffuse shell for the heavier p block, with core potentials from Cu on. The d block's outer cores and the heavier p block's d shells are correlated, and other cores are frozen. On 14 small reactions of ours, the local approximation was 0.014 eV (0.6% of their mean size) from canonical CCSD(T) on average, and at most 0.04 eV (3%), and bound every complex a little too weakly.", "water": "With outer waters, a water molecule's chemical potential is the step from (H₂O)₁₂ to (H₂O)₁₃, by the means of about 16 searches of each. Without them, it's that of one molecule in the continuum, at 55.34 mol/L.", "protons": "With outer waters, the proton's chemical potential is calculated, as the step from (H₂O)₁₂ to H⁺(H₂O)₁₂. Without them it isn't calculated: its hydration free energy is −1112.5 kJ/mol, which Tissandier and colleagues derived from measurements (as given by Kelly, Cramer and Truhlar, J. Phys. Chem. B 111, 408).", "properties": "Charges, spins and Wiberg's bond orders are of ωB97M-V's orbitals in SMD, in intrinsic atomic orbitals that are built on the free atoms' Hartree–Fock orbitals. The frontier levels are that calculation's too, where the lowest empty one is often a diffuse state, and the dipole is about the centre of mass.", "tests": "Of 464 species that were searched again with twice the starts, 13 came out over 14 kJ/mol lower with outer waters, which is 2.5 powers of ten in a constant, and 13 as much higher. The largest fall was 25 kJ/mol. Of 925 searches of outer waters on ions that had several, 1 ended over 25 kJ/mol above their middle one, or the lower of two. Such a stray is left out, but wouldn't be noticed in a complex with a ligand, which nearly always has only one. In 189 reactions with no outer waters, ωB97M-V/def2-QZVPPD was 2.9 kJ/mol from the main method on average (4.2% of their free energies' mean size). In 189 reactions with no outer waters, ωB97M-V by Psi4 was 0.9 kJ/mol from the main method on average (1.3% of their free energies' mean size).", "runs": "The runs below include those on rival forms, whose warnings needn't apply to the forms that are used."}, "results": [{"model": "with 12 outer waters", "equation": "[Sb(OH)₃] + Br⁻ + H⁺ ⇌ [SbBr(OH)₂(H₂O)]", "known_error": "We found too few measured constants of this sort to check it. As a rough guide, this is the check of our binding constants. Against 553 binding constants that were measured, or follow from measured constants, ωB97M-V's values with 12 outer waters were 2.5 powers of ten off on average (50% of their mean size), with a mean error of +1.8.", "scatter": "Independent searches of one solute's outer waters scatter by about 6 kJ/mol, which here is a standard deviation of about 1.4 in the value.", "log₁₀ K of exchange": {"ωB97M-V": 0.2, "PBE0-D3(BJ)": -0.5, "r²SCAN-D4": -1.0, "CCSD(T)": 0.3}, "agreement": "The 4 methods differ in sign, and span 1.3. They share the structures and the model of the water, whose errors aren't in that spread."}, {"model": "with no outer waters", "equation": "[Sb(OH)₃] + Br⁻ + H⁺ ⇌ [SbBr(OH)₂(H₂O)]", "known_error": "We found too few measured constants of this sort to check it. As a rough guide, this is the check of our binding constants. Against 553 binding constants that were measured, or follow from measured constants, ωB97M-V's values with no outer waters were 9.3 powers of ten off on average (185% of their mean size), with a mean error of +9.3.", "log₁₀ K of exchange": {"ωB97M-V": 2.3, "PBE0-D3(BJ)": 6.4, "r²SCAN-D4": 5.2, "LC-ωPBE-D3(BJ)": 4.9, "CCSD(T)": 4.0}, "agreement": "The 5 methods agree in sign, and span 4.1, or 178% of ωB97M-V's value. They share the structures and the model of the water, whose errors aren't in that spread.", "in_another_continuum": {"ωB97M-V in C-PCM": 0.0}}], "free_energy's_parts_kJ_per_mol": {"ωB97M-V energy in a vacuum": -1464.5, "ωB97M-V SMD solvation": 270.4, "the protons' cited hydration": 1112.5, "B3LYP-D4 nuclear motion, with spin and symmetry": 68.4, "total with no outer waters": -13.2, "ωB97M-V change to the model with outer waters": 11.8, "total with 12 outer waters": -1.4}, "species": [{"species": "[Sb(OH)₃]", "spin": "singlet", "coordination_number": 3, "shape": "trigonal pyramidal", "bonds_to_the_centre": [{"donor": "OH", "B3LYP-D4_lengths_Å": [2.009, 2.013, 2.023], "ωB97M-V_bond_orders": [0.71, 0.71, 0.69]}], "ωB97M-V_charges_e": {"Sb": 1.64, "OH, on average": -0.55}, "most_positive_proton": {"on": "O", "ωB97M-V_charge_e": 0.399, "B3LYP-D4_bond_length_Å": 0.972}, "ωB97M-V_levels_eV": {"highest filled": -9.893, "lowest empty": 0.822}, "ωB97M-V_dipole_D": 8.41, "ωB97M-V_SMD_solvation_energy_kJ_per_mol": -112.7, "CCSD_T1_diagnostic": 0.017, "B3LYP-D4_zero_point_energy_kJ_per_mol": 98.9, "B3LYP-D4_symmetric_stretch_of_the_bonds_to_the_centre_cm⁻¹": 568, "symmetry_number": 3, "searched": {"relaxations by the learned potential": 264, "constitutions ranked by DFT": 8, "forms that DFT began to relax": 7}, "other_forms": [{"form": "[Sb(OH)₃(H₂O)]", "spin": "singlet", "shape": "seesaw", "donors": {"OH": 3, "H₂O": 1}, "free_energy_above_it_with_no_outer_waters_kJ_per_mol": {"ωB97M-V": 10.8, "PBE0-D3(BJ)": 11.5, "r²SCAN-D4": 9.5, "LC-ωPBE-D3(BJ)": 12.9}}], "forms_compared_with_outer_waters": {"about": "Each is from its own search, and as DFT left it. Their free energies are by ωB97M-V and the learned potential's vibrations, and are unsure by about 10 kJ/mol. ", "forms": [{"form": "[Sb(OH)₃]", "spin": "singlet", "shape": "trigonal pyramidal", "donors": {"OH": 3}, "free_energy_kJ_per_mol": 0}, {"form": "[Sb(OH)₃(H₂O)]", "spin": "singlet", "shape": "seesaw", "donors": {"OH": 3, "H₂O": 1}, "free_energy_kJ_per_mol": 4}]}, "its_clusters_with_outer_waters": [{"hydrogen_bonds_given_to_the_outer_waters": 3, "hydrogen_bonds_taken_from_them": 4, "ωB97M-V_charge_on_them_e": -0.1, "B3LYP-D4_bonds_to_the_centre_Å": {"OH": [2.003, 2.014, 2.031]}, "ωB97M-V_chemical_potential_less_that_with_no_outer_waters_kJ_per_mol": 12.0}, {"hydrogen_bonds_given_to_the_outer_waters": 3, "hydrogen_bonds_taken_from_them": 4, "ωB97M-V_charge_on_them_e": -0.09, "B3LYP-D4_bonds_to_the_centre_Å": {"OH": [2.003, 2.004, 2.029]}, "ωB97M-V_chemical_potential_less_that_with_no_outer_waters_kJ_per_mol": 17.4}]}, {"species": "Br⁻", "spin": "singlet", "ωB97M-V_most_negative_donor's_charge_e": -1.0, "ωB97M-V_levels_eV": {"highest filled": -8.432, "lowest empty": 1.622}, "ωB97M-V_dipole_D": 0.0, "ωB97M-V_SMD_solvation_energy_kJ_per_mol": -253.0, "CCSD_T1_diagnostic": 0.0053, "B3LYP-D4_zero_point_energy_kJ_per_mol": 0.0, "symmetry_number": 1, "its_clusters_with_outer_waters": [{"hydrogen_bonds_given_to_the_outer_waters": 0, "hydrogen_bonds_taken_from_them": 4, "ωB97M-V_charge_on_them_e": -0.25, "ωB97M-V_chemical_potential_less_that_with_no_outer_waters_kJ_per_mol": -22.8}, {"hydrogen_bonds_given_to_the_outer_waters": 0, "hydrogen_bonds_taken_from_them": 5, "ωB97M-V_charge_on_them_e": -0.27, "ωB97M-V_chemical_potential_less_that_with_no_outer_waters_kJ_per_mol": -19.4}, {"hydrogen_bonds_given_to_the_outer_waters": 0, "hydrogen_bonds_taken_from_them": 4, "ωB97M-V_charge_on_them_e": -0.24, "ωB97M-V_chemical_potential_less_that_with_no_outer_waters_kJ_per_mol": -23.0}]}, {"species": "[SbBr(OH)₂(H₂O)]", "spin": "singlet", "coordination_number": 4, "shape": "seesaw", "opposite_each_other": ["Br and H₂O"], "bonds_to_the_centre": [{"donor": "Br", "B3LYP-D4_lengths_Å": [2.719], "ωB97M-V_bond_orders": [0.64]}, {"donor": "OH", "B3LYP-D4_lengths_Å": [2.018, 2.02], "ωB97M-V_bond_orders": [0.71, 0.7]}, {"donor": "H₂O", "B3LYP-D4_lengths_Å": [2.47], "ωB97M-V_bond_orders": [0.21]}], "ωB97M-V_charges_e": {"Sb": 1.49, "Br": -0.55, "OH, on average": -0.54, "H₂O": 0.13}, "most_positive_proton": {"on": "O", "ωB97M-V_charge_e": 0.432, "B3LYP-D4_bond_length_Å": 0.973}, "ωB97M-V_levels_eV": {"highest filled": -9.561, "lowest empty": 0.601}, "ωB97M-V_dipole_D": 6.96, "ωB97M-V_SMD_solvation_energy_kJ_per_mol": -95.3, "CCSD_T1_diagnostic": 0.0131, "B3LYP-D4_zero_point_energy_kJ_per_mol": 130.4, "symmetry_number": 1, "searched": {"relaxations by the learned potential": 132, "constitutions ranked by DFT": 5, "forms that DFT began to relax": 6}, "other_forms": [{"form": "[SbBr(OH)₂]", "spin": "singlet", "shape": "trigonal pyramidal", "donors": {"Br": 1, "OH": 2}, "free_energy_above_it_with_no_outer_waters_kJ_per_mol": {"ωB97M-V": -6.6, "PBE0-D3(BJ)": -7.3, "r²SCAN-D4": -3.0, "LC-ωPBE-D3(BJ)": -9.9}}, {"form": "[SbBr(OH)₂(H₂O)₂]", "spin": "singlet", "shape": "square pyramidal", "donors": {"Br": 1, "H₂O": 2, "OH": 2}, "free_energy_above_it_with_no_outer_waters_kJ_per_mol": {"ωB97M-V": 10.9, "PBE0-D3(BJ)": 11.3, "r²SCAN-D4": 11.2, "LC-ωPBE-D3(BJ)": 13.0}}], "B3LYP-D4_harmonic_wavenumbers_cm⁻¹": "61 77 114 118 127 159 168 176 205 218 455 511 539 547 834 846 1570 3730 3764 3768 3808", "B3LYP-D4_atoms_Å": "Sb 0.000 0.000 0.000; Br 2.273 -1.177 -0.918; O 0.663 1.800 -0.636; O -2.085 1.308 0.212; O -0.977 -0.471 -1.701; H 1.538 1.737 -1.054; H -2.167 1.976 -0.491; H -2.097 1.812 1.044; H -0.379 -0.822 -2.382", "its_clusters_with_outer_waters": [{"hydrogen_bonds_given_to_the_outer_waters": 4, "hydrogen_bonds_taken_from_them": 5, "ωB97M-V_charge_on_them_e": 0.08, "B3LYP-D4_bonds_to_the_centre_Å": {"Br": [2.898], "OH": [2.003, 2.035], "H₂O": [2.259]}, "ωB97M-V_chemical_potential_less_that_with_no_outer_waters_kJ_per_mol": 11.8}], "the_first_cluster's_B3LYP-D4_atoms_Å": "Sb 0.000 0.000 0.000; Br 1.680 -2.317 -0.458; O 1.014 1.027 -1.390; O -1.314 1.837 -0.049; O -1.404 -0.820 -1.223; H 1.685 0.502 -1.899; H -1.699 2.090 -0.943; H -2.097 1.690 0.576; H -1.063 -1.523 -1.826; O -3.532 -1.325 0.515; H -2.789 -1.241 -0.127; H -4.331 -1.073 0.001; O 0.000 2.081 -3.692; H 0.367 1.797 -2.818; H 0.012 1.245 -4.202; O 2.684 -0.336 -3.087; H 1.975 -0.441 -3.763; H 2.719 -1.194 -2.631; O -5.488 2.281 0.206; H -5.611 1.462 -0.323; H -5.108 2.946 -0.414; O -3.315 1.281 1.553; H -3.392 0.328 1.320; H -4.115 1.693 1.135; O -2.353 2.524 -2.417; H -1.545 2.474 -2.991; H -2.850 1.700 -2.638; O -5.550 -0.210 -1.075; H -6.327 -0.653 -1.446; H -4.894 -0.143 -1.813; O -3.449 0.060 -2.763; H -2.691 -0.287 -2.221; H -3.371 -0.361 -3.632; O 0.437 -0.540 -4.730; H 0.514 -0.815 -5.657; H 0.060 -1.314 -4.253; O -4.274 4.193 -1.413; H -4.831 4.540 -2.126; H -3.556 3.692 -1.867; O -3.568 -3.903 1.484; H -3.935 -4.464 0.785; H -3.581 -2.991 1.105; O -0.400 -2.601 -3.077; H -0.903 -3.392 -3.325; H 0.359 -2.923 -2.554"}], "run_times": ["a search by a learned potential (OrbMol-v2, with a cheap continuum), with single points by B3LYP-D4 in C-PCM water in PySCF, 2 runs (3 to 10 atoms): 18 to 69 s each on 8 vCPUs (AMD EPYC).", "relaxation of the likeliest forms by B3LYP-D4 in C-PCM water, in PySCF, 3 runs (3 to 13 atoms): 17 to 179 s each on 4 vCPUs (AMD EPYC, Intel Xeon).", "a search by a learned potential (OrbMol-v2, with a cheap continuum), with single points and forces by B3LYP-D4 in C-PCM water in PySCF, 2 runs (12 to 13 atoms): 103 to 109 s each on 8 vCPUs (AMD EPYC).", "vibrations by B3LYP-D4 in C-PCM water, in PySCF, 5 runs (3 to 10 atoms): 5 to 221 s each on 4 vCPUs (AMD EPYC).", "def2-TZVPD single points in PySCF, in four functionals in SMD water, and in ωB97M-V also in C-PCM and a vacuum, 10 runs (1 to 12 atoms): 11 to 168 s each on 4 vCPUs (AMD EPYC).", "a search for forms with more bound waters by a learned potential (OrbMol-v2, with a cheap continuum), with single points by B3LYP-D4 in C-PCM water in PySCF, 2 runs (12 to 13 atoms): 30 to 38 s each on 8 vCPUs (AMD EPYC, Intel Xeon).", "a search of outer waters by a learned potential (OrbMol-v2, with a cheap continuum), 11 runs (37 to 48 atoms): 426 to 760 s each on 32 vCPUs (AMD EPYC).", "relaxation with outer waters by B3LYP-D4 in C-PCM water, in PySCF, 11 runs (37 to 48 atoms): 309 to 727 s each on 16 vCPUs (AMD EPYC, Intel Xeon).", "def2-TZVPD single points in PySCF, in three functionals in SMD water, 8 runs (42 to 48 atoms): 534 to 1,144 s each on 16 vCPUs (AMD EPYC, Intel Xeon).", "vibrations with outer waters by B3LYP-D4 in C-PCM water, in PySCF, 7 runs (37 to 45 atoms): 790 to 1,597 s each on 32 vCPUs (AMD EPYC, Intel Xeon).", "single point by B3LYP-D4 in C-PCM water, in PySCF (1 atoms): 13 s on 4 vCPUs (AMD EPYC).", "def2-TZVPD single points in PySCF, in three functionals in SMD water, 3 runs (37 atoms): 606 to 923 s each on 8 vCPUs (AMD EPYC).", "relaxation of the likeliest forms by B3LYP-D4 in C-PCM water, in PySCF, 2 runs (12 atoms): 100 to 459 s each on 8 vCPUs (AMD EPYC, Intel Xeon).", "vibrations by B3LYP-D4 in C-PCM water, in PySCF (12 atoms): 124 s on 16 vCPUs (Intel Xeon)."]}